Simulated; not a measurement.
{"formula": "CoRh2O4", "space_group": "Fd-3m", "property": "lattice thermal conductivity", "of": {"temperature_K": 300}, "method": {"name": "the phonons' Boltzmann equation with three-phonon, four-phonon and isotope scattering but none by spins, and wave-like tunnelling between branches, on forces from r²SCAN+U", "program": "The DFT code, phono3py 4.13 and FourPhonon 1.3, with our own scripts for the force constants", "known_error": "In our test of r²SCAN near 300 K on 44 crystals that are bonded in three dimensions, it lay typically 13% above single crystals' measured values and 50% above polycrystals', and one in ten was off by a factor of 2. None of those was a metal or a magnet, or held hydrogen."}, "notes": ["The crystal is taken as perfectly ordered, and any mixing of its elements on one kind of site, as in a solid solution, would usually lower the conductivity, and greatly if their masses differ widely.", "The conductivity is a mean over directions, for the perfect lattice as it is at 0 K, whether or not that survives to this temperature.", "The force constants were fitted to the forces in 44 randomly displaced supercells, with Born charges found by perturbation theory with PBEsol+U, on the crystal as relaxed in that, with a U of 3.32 eV on Co.", "The forces are those of the antiferromagnetic state that was calculated, at 0 K. Heat that the spins carry is left out, and so is their scattering of phonons. That scattering would lower the lattice's part, above all where the spins are disordered. In our test at 300 K, MnF₂, MnO and MnTe, and NiO and Fe₂O₃ with a U, came out at 0.7 to 1.4 times their measured conductivities, but Cr₂O₃ at 3.4 times.", "The strongest bonds set the cubic forces' share, which says little of a loosely held atom.", "The carriers' medians are weighted by the heat that each mode carries, and that of the free path needn't be the product of the other two. These medians follow whichever modes still carry the heat, so more scattering can raise them.", "Branches are counted from the lowest at each wavevector.", "The phonons' mesh has 729 wavevectors, and a listed mode's share of the heat is that of all its equivalent wavevectors together. The modes nearest Γ also stand for the longer waves that the mesh misses, so their shares, and those of the lowest frequencies, depend on the mesh.", "Tunnelling between branches is in the conductivity, and is left out of the shares of the heat and of the medians.", "The grains' walls are taken to scatter every phonon.", "The heat capacity and the diffusivity too are the vibrations' alone.", "Wavevectors q are in the reciprocal axes of the conventional cell.", "The remaining notes are on the crystal's structure and ground state.", "In our tests on oxides, the gap in r²SCAN with a U missed measured ones by 0.5 eV on average, and was about as often too wide as too narrow.", "r²SCAN+U can choose the wrong magnetic order, or give one to a crystal that really has none."], "structure": {"origin_choice": 2, "cell": {"a": 8.528}, "sites": [["Co", "8a", 0.125, 0.125, 0.125], ["Rh", "16d", 0.5, 0.5, 0.5], ["O", "32e", 0.26, 0.26, 0.26]], "relaxed_in": "r²SCAN+U (U = 2.3 eV on Co)", "starting_structure": "a calculated one from the Materials Project"}, "values": {"conductivity_W_per_m_K": 67, "isotopically_pure_conductivity_W_per_m_K": 67, "conductivity_in_100_nm_grains_W_per_m_K": 25, "frequency_below_which_heat_is_carried_in_100_nm_grains_cm-1": {"50%": 125, "90%": 243}, "percent_of_heat_by_the_lowest_three_branches_in_100_nm_grains": 58, "lattice_thermal_diffusivity_mm2_per_s": 24, "isochoric_heat_capacity_MJ_per_m3_K": 2.78, "heat_carriers": {"median_free_path_nm": 200, "median_speed_km_per_s": 3.2, "median_lifetime_ps": 47, "percent_of_heat_capacity_that_carries_half_the_heat": 2.1}, "frequency_below_which_heat_is_carried_cm-1": {"50%": 90, "90%": 195}, "percent_of_heat_by_frequency_cm-1": {"0 to 25": 7, "25 to 50": 19, "50 to 75": 13, "75 to 100": 16, "100 to 125": 16, "125 to 150": 11, "150 to 175": 5, "175 to 200": 3, "200 to 225": 4, "225 to 250": 2, "over 250": 3}, "percent_of_heat_by_branch": {"1": 27, "2": 31, "3": 21, "4": 4, "5": 4, "6": 1, "7 to 42": 12}, "modes_that_carry_the_most_heat": [{"branch": 3, "at": "q = (1/9, 1/9, 1/9)", "equivalent_wavevectors": 8, "frequency_cm-1": 48, "speed_km_per_s": 6.4, "lifetime_ps": 130, "percent_of_heat": 4.1}, {"branch": 1, "at": "q = (1/9, 1/9, 1/9)", "equivalent_wavevectors": 8, "frequency_cm-1": 22, "speed_km_per_s": 3.0, "lifetime_ps": 530, "percent_of_heat": 3.6}, {"branch": 2, "at": "q = (1/9, 1/9, 1/9)", "equivalent_wavevectors": 8, "frequency_cm-1": 22, "speed_km_per_s": 3.0, "lifetime_ps": 530, "percent_of_heat": 3.6}, {"branch": 2, "at": "q = (1/3, 1/9, 1/9)", "equivalent_wavevectors": 24, "frequency_cm-1": 45, "speed_km_per_s": 3.2, "lifetime_ps": 170, "percent_of_heat": 3.0}, {"branch": 1, "at": "q = (1/3, 1/9, 1/9)", "equivalent_wavevectors": 24, "frequency_cm-1": 44, "speed_km_per_s": 3.3, "lifetime_ps": 150, "percent_of_heat": 2.8}, {"branch": 3, "at": "q = (1/3, 1/9, 1/9)", "equivalent_wavevectors": 24, "frequency_cm-1": 90, "speed_km_per_s": 6.0, "lifetime_ps": 41, "percent_of_heat": 2.5}, {"branch": 2, "at": "q = (2/9, 0, 0)", "equivalent_wavevectors": 6, "frequency_cm-1": 27, "speed_km_per_s": 3.2, "lifetime_ps": 410, "percent_of_heat": 2.4}, {"branch": 1, "at": "q = (2/9, 0, 0)", "equivalent_wavevectors": 6, "frequency_cm-1": 27, "speed_km_per_s": 3.2, "lifetime_ps": 410, "percent_of_heat": 2.4}], "heat_capacity_weighted_anharmonic_linewidth_percent_of_frequency": 0.31, "cubic_forces_at_classical_thermal_displacements_percent_of_harmonic": 15, "four_phonon_percent_of_heat_carrying_phonons_scattering": 6, "tunnelling_percent_of_conductivity": 1}, "ground_state": {"method": "r²SCAN+U", "program": "dft", "energy_above_hull_meV_per_atom": 0, "magnetic_order": "antiferromagnetic"}, "notes_on_the_results": {"notes": ["The conductivity would be 7% higher without four-phonon scattering, and 1% lower in the relaxation-time approximation.", "Our own correction for the longest sound waves, which phono3py's mesh samples poorly, gives 10% of the conductivity.", "By the fitted force constants, the lowest optical mode at Γ is 181 cm⁻¹, with 87% of its kinetic energy on Rh and 13% on O; and the lowest mode of the waves that double the cell, at L, is 92 cm⁻¹, moving the atoms mostly across the wavevector, with 67% of its kinetic energy on Rh, 20% on O and 12% on Co.", "A separate calculation of its harmonic spectrum, by frozen waves, found no imaginary mode at its own wavevectors."]}, "run_times": {"this_property": ["Drawing of randomly displaced supercells: 2 s on 4 vCPUs (Intel Xeon).", "r²SCAN+U single point, 48 runs (spin-polarised): from 22 s (42 atoms, 12 k-points) to 91 s (70 atoms, 16 k-points) on 16 vCPUs (AMD EPYC), summing to 39 min.", "PBEsol+U single point, 6 runs (14 atoms, spin-polarised): from 8 s (4×4×4 k-mesh, light settings) to 24 s (8×8×8 k-mesh) on 4 vCPUs (AMD EPYC), summing to 79 s.", "PBEsol+U search for the lowest filling of the orbitals, 2 runs (14 atoms, 16 k-points, spin-polarised, light settings): 6 to 15 s each on 4 vCPUs (AMD EPYC).", "PBEsol+U relaxation (14 atoms, 5×5×5 k-mesh, spin-polarised, 6 steps): 19 s on 4 vCPUs (AMD EPYC).", "PBEsol+U single point with band energies, 3 runs (14 atoms, 7×7×7 k-mesh, spin-polarised): from 22 s (bands at 11 k-points) to 35 s (bands at 49 k-points) on 4 vCPUs (AMD EPYC), summing to 83 s.", "PBEsol+U DFPT permittivity and Born charges with their ground state (14 atoms, 7×7×7 k-mesh, 8×8×8 k-mesh for the field's response in a reduced basis, spin-polarised): 2.7 min on 16 vCPUs (AMD EPYC).", "phono3py and FourPhonon, phonon Boltzmann transport with three-phonon scattering and randomly sampled four-phonon processes, after a fit of force constants to given forces (14 atoms, 729 three-phonon q-points): 80 s on 16 vCPUs (Intel Xeon).", "Together these used 12 vCPU-hours."]}}